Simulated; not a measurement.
{"what": "The passage of one Pt atom through monolayer 1H-WSe₂ with no defect, at 2% biaxial tension.", "series": ["Metals through monolayer 1H-WSe₂ with no defect, at 2% biaxial tension (the metal changes)", "Pt through monolayer 1H-WSe₂ with no defect, under biaxial tension (the strain changes)"], "method": "Plane-wave PAW DFT in our DFT code, with a smooth cutoff about 570 eV, Gaussian smearing of 0.01 eV, a dipole correction and a search for lower electronic states at each minimum and top. Structures, and every value that names no other method, are from r²SCAN+rVV10 on Γ alone, at its own lattice constant. The values of HSE06+rVV10, rev-vdW-DF2, RPBE are single points at those structures, and not their own minima or saddles. HSE06's rVV10 has our DFT code's own fitted damping. RPBE has no dispersion. Each value under energies includes the change that r²SCAN+rVV10 gave on a Γ-centred 3×3 k-mesh. The periodic cell is neutral, with one guest, and the sheet free-standing, with no substrate, metal film or field. Energies are static, with no zero-point or thermal terms, and with collinear spin and no spin–orbit coupling.", "search": "The learned potential PET-MAD-S 1.6 proposed the structures: it dropped the atom on up to ten spots of each face (or of one, where they're alike) and put it at 16 random places in the sheet, all within 2.5 Å of the cell's middle, and relaxed 10 ways through, of which 3 had their minima relaxed in DFT. The minima and tops given here were then relaxed in r²SCAN+rVV10, with every atom free and the cell fixed, the tops by a climbing elastic band. The atom was also dropped on any of the usual sites that those lacked in r²SCAN+rVV10 itself. The path is the lowest over all those hops, which may be joined through copies by symmetry. Hops that looked far lower than the highest weren't climbed. No path was tried on which the atom stays behind in place of one of the sheet's, so a lower route may exist.", "lab_check": "The barriers are unchecked, as we found no measured one for a metal's passage through a known opening. Against related measurements, mostly on supported sheets or bulk crystals, r²SCAN+rVV10 missed two of our marks. Taking a top under the free atom's energy plus 0.3 eV as passable, it gave 4 of 5 reported outcomes (3 of them inferred with DFT's help), but not the only one that was blocked, Au at bilayer silica. For K on graphene it gave a binding 46% (0.46 eV) stronger, and a height just over 7% lower, than those on graphite, against marks of 25% and 7%. It met our marks on 6 bond lengths in graphene's holes (1.2% off on average; 4 are EXAFS fits of N-doped carbon powders) and on adatoms' sites and magnetism (5 of 6 right, but not Co's site).", "known_errors": "The search can miss a lower path or minimum. A second one, with other random starts and twice the effort, moved 5 of 58 random cases' barriers by over 0.1 eV: one down by 0.4 eV (53%), and four up by 8 to 14%. Another learned potential led DFT to a barrier over 0.1 eV lower in 2 of 27 (by 4 to 5%), and to such a deeper minimum in 1 of 28 (by 7% of its binding). Cells about twice as large moved 10 barriers by 0.05 eV on average (1.5% of their mean, but 45% of the smallest), and their binding energies by up to 7%, though the cases that depend most on the k-mesh weren't among them. In 4 cases VASP, on the same structures, differed by up to 0.02 eV in the barrier (at most 8%) and up to 0.13 eV in the binding energy (29% of that one).", "definitions": "A minimum counts if the guest has pulled none of the sheet's atoms from its place, or else only where no other was found. A landing is the lowest such one that an atom dropped from that side relaxed into, which can lie within the sheet, or at which the proposed paths stopped at over 2.2 Å from the middle on that side, if the way from there has the same top. A barrier is the path's top over that landing, so it leaves out the energy to get away again afterwards. The binding energy is the free atom's and the empty sheet's, less that of the deepest minimum that counts, which needn't lie on the path. A height is over the sheet's middle plane, as that lies about the atom. The solid metal is fcc Pt.", "doubts": ["Some of these results are doubtful; see the notes after them."], "empty_sheet": {"cell": "W27Se54", "unstrained_lattice_constant_A": 3.299, "faces_are_alike": true, "widest_straight_channel_radius_to_the_nuclei_A": 1.94, "cell_moment_muB": {"r²SCAN+rVV10": 0.0, "HSE06+rVV10": 0.0, "rev-vdW-DF2": 0.0, "RPBE": 0.0}, "highest_filled_and_lowest_empty_level_from_the_upper_vacuum_eV": {"r²SCAN+rVV10": [-5.44, -3.98], "HSE06+rVV10": [-5.65, -3.86]}}, "free_atom_moment_muB": {"r²SCAN+rVV10": 2.0, "HSE06+rVV10": 2.0, "rev-vdW-DF2": 2.0, "RPBE": 2.0}, "energies": {"barrier_from_above_eV": {"r²SCAN+rVV10": 1.75, "HSE06+rVV10": 1.82, "rev-vdW-DF2": 1.81, "RPBE": 2.12}, "binding_energy_eV": {"r²SCAN+rVV10": 2.87, "HSE06+rVV10": 2.75, "rev-vdW-DF2": 2.84, "RPBE": 1.92}, "top_over_the_free_atom_eV": {"r²SCAN+rVV10": -1.12, "HSE06+rVV10": -0.93, "rev-vdW-DF2": -1.03, "RPBE": 0.2}, "deepest_minimum_over_the_solid_metal_eV": {"r²SCAN+rVV10": 3.24}, "top_over_the_solid_metal_eV": {"r²SCAN+rVV10": 4.99}}, "agreement": {"barrier_from_above": "The 4 functionals span 0.37 eV (21% of r²SCAN+rVV10's value), and agree on the sign.", "binding_energy": "The 4 functionals span 0.95 eV (33% of r²SCAN+rVV10's value), and agree on the sign.", "top_over_the_free_atom": "The 4 functionals span 1.32 eV (118% of r²SCAN+rVV10's value), and differ in sign."}, "rates": {"about": "log₁₀ of the passages a second of an atom at the upper landing, by Arrhenius's law with an assumed, and not calculated, attempt frequency of 10¹³ per second. It leaves out getting away on the far side, and the atom's leaving by easier ways.", "at_100_C": {"r²SCAN+rVV10": -10.6, "HSE06+rVV10": -11.6, "rev-vdW-DF2": -11.4, "RPBE": -15.6, "spread_in_decades": 5.0}, "at_400_C": {"r²SCAN+rVV10": -0.1, "HSE06+rVV10": -0.6, "rev-vdW-DF2": -0.6, "RPBE": -2.9, "spread_in_decades": 2.8}}, "landing_from_above": {"height_A": 2.72, "nearest_neighbours_A": {"Se": [2.4, 2.4, 2.41], "W": [2.71]}, "guest_hirshfeld_moment_muB": 0.0, "guest_bader_charge_e": -0.17, "largest_move_of_a_sheet_atom_A": 0.23, "cell_moment_muB": {"r²SCAN+rVV10": 0.0, "HSE06+rVV10": 0.0, "rev-vdW-DF2": 0.0, "RPBE": 0.0}, "highest_filled_and_lowest_empty_level_from_the_upper_vacuum_eV": {"r²SCAN+rVV10": [-5.31, -3.91], "HSE06+rVV10": [-5.57, -3.79]}}, "top_of_the_path": {"height_A": 1.13, "nearest_neighbours_A": {"Se": [2.36, 2.4, 2.65], "W": [2.49, 2.71, 2.78]}, "guest_hirshfeld_moment_muB": 0.03, "guest_bader_charge_e": -0.43, "sheet_bonds_opened": ["Se–W from 2.54 to 4.12 Å", "Se–W from 2.54 to 3.08 Å"], "largest_move_of_a_sheet_atom_A": 1.05, "cell_moment_muB": {"r²SCAN+rVV10": 0.0, "HSE06+rVV10": 2.0, "rev-vdW-DF2": 0.0, "RPBE": 0.0}, "highest_filled_and_lowest_empty_level_from_the_upper_vacuum_eV": {"r²SCAN+rVV10": [-5.02, -4.72], "HSE06+rVV10": [-5.26, -4.65]}, "energy_of_bending_the_sheet_alone_eV": 5.63}, "path": {"about": "From above to below, in r²SCAN+rVV10, without the finer mesh. Energies count from the landing from above, and the images' include the smearing's entropy.", "steps": [{"minimum_eV": 0.0, "height_A": 2.72, "nearest_neighbours_A": {"Se": [2.4, 2.4, 2.41], "W": [2.71]}}, {"hop": "climbed", "top_eV": 0.88, "images_height_A": [2.72, 2.48, 1.96, 1.39, 1.12, 1.14], "images_eV": [0.0, 0.35, 0.88, 0.48, 0.4, 0.38], "images_cell_moment_muB": [0, 0, 0, 0, 0, 0]}, {"minimum_eV": 0.38, "height_A": 1.14, "nearest_neighbours_A": {"W": [2.34, 2.59, 2.69], "Se": [2.38, 2.42, 2.58]}}, {"hop": "climbed", "top_eV": 1.64, "images_height_A": [1.14, 1.15, 1.13, 0.69, 0.38, -0.0], "images_eV": [0.38, 0.4, 1.64, 1.14, 1.25, 0.96], "images_cell_moment_muB": [0.0, 0.0, 0.0, 0.0, 0.0, 0.0], "its_dips_relaxed": [{"minimum_eV": 1.08, "height_A": 0.61, "nearest_neighbours_A": {"Se": [2.42, 2.49, 2.52, 2.65], "W": [2.63, 2.63, 2.63]}}]}, {"minimum_eV": 0.96, "height_A": -0.0, "nearest_neighbours_A": {"Se": [2.4, 2.4, 2.52, 2.52], "W": [2.48, 2.7, 2.71]}}, {"hop": "a copy of another by symmetry", "top_eV": 1.64, "images_height_A": [0.0, -0.38, -0.69, -1.13, -1.15, -1.14], "images_eV": [0.96, 1.25, 1.14, 1.64, 0.4, 0.38], "images_cell_moment_muB": [0.0, 0.0, 0.0, 0.0, 0.0, 0.0], "its_dips_relaxed": [{"minimum_eV": 1.08, "height_A": -0.61, "nearest_neighbours_A": {"Se": [2.42, 2.49, 2.52, 2.65], "W": [2.63, 2.63, 2.63]}}]}, {"minimum_eV": 0.38, "height_A": -1.14, "nearest_neighbours_A": {"W": [2.34, 2.59, 2.69], "Se": [2.38, 2.42, 2.58]}}, {"hop": "a copy of another by symmetry", "top_eV": 0.88, "images_height_A": [-1.14, -1.12, -1.39, -1.96, -2.48, -2.72], "images_eV": [0.38, 0.4, 0.48, 0.88, 0.35, 0.0], "images_cell_moment_muB": [0, 0, 0, 0, 0, 0]}, {"minimum_eV": 0.0, "height_A": -2.72, "nearest_neighbours_A": {"Se": [2.4, 2.4, 2.41], "W": [2.71]}}], "higher_paths_tops_eV": [1.69]}, "structures": {"about": "Cartesian positions in Å, from r²SCAN+rVV10, of the guest and of 24 of the sheet's atoms about its way.", "cell": [[15.143, 8.743, 0.0], [-15.143, 8.743, 0.0], [0.0, 0.0, 17.0]], "empty": ["W 3.37 1.94 0.00", "W 0.00 1.94 0.00", "Se 1.68 0.97 1.64", "Se 1.68 0.97 -1.64", "Se 0.00 3.89 1.64", "Se 0.00 3.89 -1.64", "W -3.36 -3.89 0.00", "Se -1.68 -4.86 1.64", "Se -1.68 -4.86 -1.64", "W 0.00 -3.89 0.00", "W -1.68 -0.97 0.00", "Se 0.00 -1.94 1.64", "Se 0.00 -1.94 -1.64", "W 1.68 -0.97 0.00", "Se 3.37 -1.94 1.64", "Se 3.37 -1.94 -1.64", "W -5.05 -0.97 0.00", "Se -3.37 -1.94 1.64", "Se -3.37 -1.94 -1.64", "Se -5.05 0.97 1.64", "Se -5.05 0.97 -1.64", "W -3.37 1.94 0.00", "Se -1.68 0.97 1.64", "Se -1.68 0.97 -1.64"], "landing_from_above": ["Pt -1.68 -0.98 2.83", "W 3.37 1.94 0.00", "W 0.03 1.97 0.03", "Se 1.70 0.98 1.66", "Se 1.68 0.97 -1.63", "Se 0.02 3.93 1.64", "Se 0.00 3.88 -1.65", "W -3.37 -3.92 0.03", "Se -1.68 -4.88 1.66", "Se -1.68 -4.85 -1.63", "W 0.01 -3.92 0.03", "W -1.68 -0.97 0.12", "Se 0.18 -2.04 1.75", "Se -0.03 -1.92 -1.55", "W 1.71 -0.96 0.03", "Se 3.41 -1.95 1.64", "Se 3.36 -1.94 -1.65", "W -5.08 -0.96 0.03", "Se -3.54 -2.04 1.75", "Se -3.33 -1.92 -1.55", "Se -5.07 0.98 1.66", "Se -5.04 0.97 -1.63", "W -3.39 1.97 0.03", "Se -1.68 1.17 1.74", "Se -1.68 0.94 -1.55"], "top_of_the_path": ["Pt -0.50 -0.28 1.30", "W 3.37 1.92 0.08", "W 0.00 2.20 0.16", "Se 1.75 1.01 1.83", "Se 1.61 0.89 -1.40", "Se 0.03 4.15 1.72", "Se 0.04 3.98 -1.63", "W -3.45 -4.01 -0.02", "Se -1.71 -4.91 1.63", "Se -1.65 -4.84 -1.62", "W 0.10 -4.02 0.09", "W -2.58 -0.43 -0.05", "Se 0.38 -2.38 2.04", "Se -0.15 -1.90 -1.23", "W 1.84 -1.14 0.24", "Se 3.57 -2.06 1.77", "Se 3.35 -1.97 -1.60", "W -5.22 -1.20 -0.03", "Se -3.49 -2.10 1.65", "Se -3.50 -2.08 -1.71", "Se -4.96 0.88 1.52", "Se -4.93 0.87 -1.63", "W -3.32 2.20 -0.04", "Se -1.81 1.59 1.90", "Se -1.61 1.27 -1.65"]}, "notes_on_the_results": {"doubts": ["The top is a crossing of two electronic states, and not a smooth saddle. Other functionals would put that crossing elsewhere, so their single points there are probably too low."]}, "run_times": ["relaxation with r²SCAN+rVV10 in our DFT code (3 atoms): 8 s on 8 vCPUs (AMD EPYC).", "starting structures, relaxed by the learned potential PET-MAD-S 1.6 (81 atoms): 60 s on 4 vCPUs (AMD EPYC).", "r²SCAN+rVV10 relaxations in our DFT code, with searches for lower electronic states, 12 runs (81 to 82 atoms): 211 to 616 s each on 16 vCPUs (AMD EPYC, AMD EPYC 9755, Intel Xeon).", "a search for resting places and paths, by the learned potential PET-MAD-S 1.6 (82 atoms): 980 s on 8 vCPUs (Intel Xeon).", "r²SCAN+rVV10 climbing elastic band in our DFT code, with a search for lower electronic states at its top, 5 runs (82 atoms): 633 to 10,644 s each on 16 vCPUs (AMD EPYC, Intel Xeon).", "single points in our DFT code, with searches for lower electronic states, by r²SCAN+rVV10, rev-vdW-DF2, RPBE, 4 runs (1 to 82 atoms): 229 to 4,074 s each on 16 vCPUs (AMD EPYC, AMD EPYC 9755).", "HSE06+rVV10 single point in our DFT code, started from r²SCAN+rVV10's, with searches for lower electronic states, 2 runs (82 atoms): 62 to 109 s each on one H100.", "single points in our DFT code, with searches for lower electronic states, by r²SCAN+rVV10 (81 atoms): 999 s on 16 vCPUs (AMD EPYC 9755).", "HSE06+rVV10 single point in our DFT code, started from r²SCAN+rVV10's, with searches for lower electronic states, 2 runs (1 to 81 atoms): 45 to 75 s each on one H200.", "r²SCAN+rVV10 relaxation of the solid metal in our DFT code (1 atoms): 10 s on 8 vCPUs (AMD EPYC)."]}